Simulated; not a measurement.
{"formula": "Cu2O(SeO3)", "space_group": "P2_13", "property": "refractive index and optical absorption", "method": {"name": "r²SCAN by independent particles, moved to HSE06's gap, without excitons, local fields, phonons or spin–orbit coupling", "program": "dft", "known_error": "We have no test on magnets, and in our tests on 54 other crystals with direct gaps over 1.2 eV, it missed the refractive index measured below the gap by 3% on average."}, "notes": ["The onsets share the error of HSE06's gap. In our tests on nine magnetic oxides of copper, HSE06's gap was always wider than the measured one, by 1.4 eV on average.", "Coordinates of k are in the reciprocal axes of the conventional cell.", "The remaining notes are on the crystal's structure and ground state.", "A real form can lie above another if it is made at high pressure or temperature. DFT can also misrank two forms, as r²SCAN puts rutile above anatase, and hcp Co above bcc.", "r²SCAN binds monovalent Cu in oxides too weakly against divalent Cu and the metal, by about 0.1 eV for each Cu atom in our test against measurement. So it makes Cu₂O unstable against CuO and Cu, though the real one is stable.", "r²SCAN can choose the wrong magnetic order, or give one to a crystal that really has none."], "caution": "Some of these results are doubtful; see the notes after them.", "values": {"refractive_index_at_long_wavelengths": 2.04, "electronic_permittivity": 4.14, "refractive_index_at_589_nm": 2.11, "abbe_number": 17, "onset_of_direct_absorption_at_1_per_μm_eV": 3.64, "onset_above_band_gap_eV": 0.0, "onset_of_direct_absorption_at_10_per_μm_eV": 3.76, "direct_absorption_at_589_nm_per_μm": 0, "efficiency_of_an_ideal_solar_cell_0.5_μm_thick_by_direct_absorption_percent": 0.7}, "structure": {"cell": {"a": 8.927}, "sites": [["Cu", "4a", 0.3641, 0.3641, 0.3641], ["Cu", "12b", 0.1173, 0.3768, 0.1263], ["Se", "4a", 0.0388, 0.0388, 0.0388], ["Se", "4a", 0.7917, 0.7917, 0.7917], ["O", "4a", 0.2396, 0.2396, 0.2396], ["O", "4a", 0.4872, 0.4872, 0.4872], ["O", "12b", 0.0176, 0.2832, 0.7317], ["O", "12b", 0.0199, 0.7194, 0.438]], "relaxed_in": "r²SCAN", "starting_structure": "a calculated one from the Materials Project"}, "measured": ["The measured optical gap is about 2.5 eV, the onset of charge-transfer excitations, at 15 K, by spectroscopic ellipsometry, on a single crystal, taken here to be of the form with space group P2_13 (Versteeg et al., arXiv:1605.01900, 2016).", "A measured optical gap includes the effect of vibrations, which usually narrow it, by as much as 1 eV in the widest gaps. The exciton's binding lowers it too, and only some calculations include that. It can lie above a calculated one where the gap is indirect or forbidden, or where it is read from a Tauc plot, which depends on the kind of transition that is assumed."], "ground_state": {"method": "r²SCAN", "program": "dft", "energy_above_hull_meV_per_atom": 8, "magnetic_order": "ferrimagnetic"}, "notes_on_the_results": {"notes": ["Every transition is moved up by 2.35 eV, which makes the least direct gap 3.64 eV, as in HSE06. That is also its band gap.", "The transition across r²SCAN's least direct gap, at a point near k = (0.13, 0.13, 0.13), is weak: its Kane energy 2|p|²/m is 0.01 eV, as a mean over polarisations. Several states lie at each end, and the Kane energy is summed over those at one end. No transition at that point up to 3.0 eV higher has a mean Kane energy of 1 eV.", "Up to 11 eV, the mean ε₂, smoothed by 0.1 eV, has 5 peaks, of which the lowest in energy and the most prominent are 4.2 at 4.2 eV, 3.2 at 4.8 eV, 3.9 at 7.5 eV and 3.5 at 10.6 eV.", "The shift exceeds the gap that it corrects, so the strength of the absorption near the edge is uncertain. Where that absorption is strong, the index is uncertain too, even at long wavelengths. In a magnet one shift for all transitions is crude, and those within an ion's own shell, which colour many such crystals, are missing.", "The remaining notes are on the crystal's structure and ground state.", "The crystal lies 8 meV per atom above another structure of this formula, one from the Materials Project in space group P2_1/c.", "Without a U, the gap in r²SCAN of a compound with moments on an open d shell can be several times too narrow."]}, "run_times": {"this_property": ["HSE06 single point with band energies (56 atoms, 2×2×2 k-mesh, bands at 3 k-points, spin-polarised): 98 s on 32 vCPUs (AMD EPYC).", "r²SCAN single point with independent-particle optics (56 atoms, 54 k-points, 473 bands, k·p interpolation between the k-points, spin-polarised): 3.2 min on 16 vCPUs (AMD EPYC).", "r²SCAN single point with independent-particle optics (56 atoms, 54 k-points, 1 k-point for the optics, 70 empty bands, spin-polarised): 5.0 min on 16 vCPUs (AMD EPYC).", "Together these used 3.1 vCPU-hours."]}}